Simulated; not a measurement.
{"formula": "Sr2MgCl6", "space_group": "P2_1/c", "property": "effective masses", "method": {"name": "r²SCAN+rVV10 without spin–orbit coupling or phonons, as the bare bands' conductivity masses, averaged over each edge's carriers at 300 K", "program": "The DFT code and BoltzTraP2 26.3.1", "known_error": "In our tests against HSE06 with spin–orbit coupling, r²SCAN's mean masses were 8% off for the electrons of 12 semiconductors and 13% off for the holes of nine, which were mostly too light."}, "notes": ["A carrier's mass is the harmonic mean over directions.", "The distance to the next band is the least at one k-point, among the states within 0.1 eV of the edge.", "The remaining notes are on the crystal's structure and ground state.", "The gap of a halide in r²SCAN+rVV10 is typically 25 to 35% too narrow, by our tests."], "structure": {"cell": {"a": 6.453, "b": 7.515, "c": 11.106, "beta": 123.74}, "sites": [["Sr", "4e", 0.2831, 0.107, 0.745], ["Mg", "2a", 0, 0, 0], ["Cl", "4e", 0.1397, 0.0299, 0.2536], ["Cl", "4e", 0.214, 0.701, 0.056], ["Cl", "4e", 0.3764, 0.1656, 0.0548]], "relaxed_in": "r²SCAN+rVV10", "starting_structure": "a calculated one from the Alexandria database"}, "values": {"electron_mass_mₑ": 0.4, "electron_masses_by_direction_mₑ": {"along b": 0.38, "at 16° from a": 0.4, "at 16° from the normal to the ab plane": 0.41}, "electron_density_of_states_mass_mₑ": 0.39, "effective_density_of_conduction_states_at_300_K_per_cm3": 6.1e+18, "conduction_bottom_at": "Γ", "distance_to_the_next_conduction_band_eV": 0.63, "hole_mass_mₑ": 2.5, "hole_masses_by_direction_mₑ": {"along [10−1]": 1.3, "along b": 4.5, "at 20° from the normal to the bc plane": 5.2}, "hole_density_of_states_mass_mₑ": 2.8, "effective_density_of_valence_states_at_300_K_per_cm3": 1.2e+20, "valence_top_at": "Γ", "distance_to_the_next_valence_band_eV": 0.01}, "ground_state": {"method": "r²SCAN+rVV10", "program": "dft", "energy_above_hull_meV_per_atom": 2, "magnetic_order": "none"}, "run_times": {"this_property": ["r²SCAN+rVV10 single point with band energies, 6 runs (18 atoms, 24 k-points): from 8 s (bands at 220 k-points) to 57 s (bands at 320 k-points) on 16 vCPUs, summing to 2.4 min.", "BoltzTraP2, band interpolation and Boltzmann transport (18 atoms, 10 bands, 542 irreducible k-points): 17 s on 4 vCPUs (AMD EPYC).", "Together these used 39 vCPU-minutes."]}}